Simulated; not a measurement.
{"formula": "GdFe3(BO3)4", "space_group": "R32", "property": "the thermal expansion, the Grüneisen parameter, and the volume and bulk modulus when warm", "method": {"name": "quasi-harmonic phonons, starting from the crystal as relaxed in r²SCAN+U (U = 2.5 eV on Fe)", "program": "The DFT code; the learned potential PET-OMat; the learned potential PET-MAD", "settings": {"functional": "r2SCAN+U", "axes": false}, "run_in": "r²SCAN+U", "by_quantity": ["bulk modulus: r²SCAN+U, Reuss's bound at 300 K", "Grüneisen parameter: r²SCAN+U, quasi-harmonic to first order, at 300 K", "heat capacity: r²SCAN+U, quasi-harmonic to first order, at constant pressure, with the electrons' part, if any, at 300 K", "linear thermal expansion: r²SCAN+U, quasi-harmonic to first order, at 300 K; a mean over directions", "mean linear thermal expansion: r²SCAN+U, quasi-harmonic to first order; a mean over directions"], "in_general": "Phonons at a few wavevectors are calculated with the crystal pulled and pushed, after relaxing it in the chosen functional. Grüneisen's relation gives the expansion, at the volume of 0 K. Further anharmonicity and magnetic disorder are left out. For 50 simple crystals at 300 K, PBEsol and r²SCAN were typically 5–10% off measurement, and one time in ten a quarter off (Adachi, 2009; Corruccini and Gniewek, 1961; others). The DFT code gives the forces and stresses. Our own scripts take the compliance and the phonons by finite differences, and sum over the modes. Learned potentials, on structures that they relaxed, usually guide the choice of wavevectors and swelling.", "caveats": ["This first-order formula was chosen here over the full quasi-harmonic one because it matched measured expansions better, and this crystal may have been among those compared."]}, "caution": "Some of these results are doubtful; see the notes after them.", "values": {"mean_linear_thermal_expansion_at_300_K_by_r²SCAN+U_in_10⁻⁶/K": 3.7, "mean_linear_thermal_expansion_from_300_to_1000_K_by_r²SCAN+U_in_10⁻⁶/K": 5.0, "mean_Grüneisen_parameter_at_300_K_by_r²SCAN+U": 0.71, "thermal_pressure_coefficient_at_300_K_by_r²SCAN+U_in_MPa/K": 1.86, "Reuss_bulk_modulus_at_300_K_by_r²SCAN+U_in_GPa": "166.9 (and 172.2 at 0 K without vibrations)", "heat_capacity_at_constant_pressure_at_300_K_by_r²SCAN+U_in_J/(K·mol_of_atoms)": 16.0, "volume_at_300_K_with_vibrations_by_r²SCAN+U_in_Å³_per_atom": "10.15 (and 10.06 without them)", "mean_linear_thermal_expansion_at_300_K_in_the_full_quasi-harmonic_approximation_by_r²SCAN+U_in_10⁻⁶/K": 3.8, "share_of_the_positive_part_of_the_expansion_at_300_K_that_modes_with_a_negative_Grüneisen_parameter_cancel_by_r²SCAN+U_in_%": 18}, "structure": {"cell": {"a": 9.578, "c": 7.6}, "sites": [["Gd", "3a", 0, 0, 0], ["Fe", "9d", 0.5488, 0, 0], ["B", "3b", 0, 0, 0.5], ["B", "9e", 0.4489, 0, 0.5], ["O", "9e", 0.5923, 0, 0.5], ["O", "9e", 0.8562, 0, 0.5], ["O", "18f", 0.0237, 0.2112, 0.1826]], "relaxed_in": "r²SCAN+U (U = 2.5 eV on Fe)", "starting_structure": "a measured one from the Crystallography Open Database"}, "notes_on_the_results": {"notes": ["Thermal expansion, quasi-harmonic to first order, in the DFT code with r²SCAN+U. The phonons are frozen waves at 2 special wavevectors, in supercells of up to 80 atoms, with the crystal pulled and pushed by up to 0.8%. As a check, a set that samples the zone more coarsely (one special wavevector, in a supercell of 80 atoms) gives a mean coefficient of 3.5 × 10⁻⁶/K and a mean Grüneisen parameter of 0.68. Both sets were chosen from the lattice alone, since none of the learned potentials could guide the choice.", "At 300 K the mean linear coefficient is 3.7 × 10⁻⁶/K. The mean coefficient is 0.4 at 100 K, 2.6 at 200 K, 4.4 at 400 K, 4.8 at 500 K, 5.3 at 700 K, 5.6 at 1000 K and 5.8 at 1300 K, and averages 5.0 from 300 to 1000 K. The modes and the stiffness are kept as at 0 K, so a real crystal's coefficient usually rises further when hot.", "At 300 K the coefficient is the mean Grüneisen parameter, 0.71, times the heat capacity, 2.61 J/(K cm³), over three times the bulk modulus, 167.7 GPa by Reuss's bound, all at the volume that zero-point motion gives at 0 K. The first two multiply to the thermal pressure coefficient, by which the pressure rises at fixed volume: 1.86 MPa/K. The full quasi-harmonic approximation, which lets the crystal soften as it swells and here, as a simplification, takes each frequency as a straight line in the strain, gives 3.8 × 10⁻⁶/K, and in insulators tends to overshoot.", "The lowest third of the modes, at 184 cm⁻¹ on average and with 50% of their kinetic energy on O, have a Grüneisen parameter of 0.15, and add 0.4 × 10⁻⁶/K to the mean coefficient. For the middle third (407 cm⁻¹, 75% on O) those are 1.52 and 3.0, and for the highest (973 cm⁻¹, 54% on O) 0.47 and 0.3. In the coarser set of wavevectors the parameters differ from these by up to 0.10, and the frequencies by up to 1%. Modes with a negative Grüneisen parameter cancel 18% of what the rest adds. In the coarser set that share is 18%.", "Zero-point motion changes the static crystal's volume by +0.73%, and warming to 300 K by a further +0.14%, which makes 10.15 Å³ per atom. That takes the bulk modulus from the static crystal's 172.2 GPa to 166.9. The heat capacity at 300 K is 15.9 J/(K·mol of atoms) at constant volume, and 16.0 at constant pressure.", "The calculated modes' frequencies follow, in cm⁻¹ at the volume of 0 K, with each one's Grüneisen parameter under an even pressure in brackets. At q = (0, 1/2, 1/4), which stands for 75.0% of the zone: 64 (−3.17), 77 (−0.18), 81 (−0.35), 103 (0.73), 123 (0.13), 144 (0.05), 168 (0.10), 174 (0.49), 185 (0.20), 191 (0.46), 198 (0.30), 210 (0.79), 216 (0.16), 217 (0.84), 224 (0.45), 242 (0.65), 246 (1.04), 265 (0.86), 275 (0.75), 276 (0.88), 280 (0.66), 284 (1.03), 294 (1.20), 310 (0.79), 325 (1.85), 329 (1.15), 339 (2.36), 347 (1.80), 363 (2.07), 363 (2.29), 375 (2.39), 384 (2.41), 405 (2.09), 429 (1.83), 453 (1.72), 472 (1.68), 579 (0.47), 589 (0.48), 605 (0.59), 616 (0.71), 623 (0.66), 640 (0.72), 657 (0.67), 659 (0.69), 695 (−0.21), 719 (−0.07), 736 (0.01), 742 (−0.02), 954 (0.77), 966 (0.70), 972 (0.71), 978 (0.73), 1203 (0.85), 1212 (0.84), 1219 (0.80), 1253 (0.73), 1258 (0.71), 1284 (0.72), 1309 (0.69), 1375 (0.68). At q = (0, 0, 3/4), which stands for 25.0% of the zone: 49 (−12), 86 (−0.15), 95 (1.52), 102 (0.40), 124 (0.45), 155 (0.86), 174 (−0.93), 180 (0.16), 182 (0.48), 191 (0.52), 197 (1.05), 208 (1.19), 215 (0.87), 235 (0.16), 236 (0.70), 240 (0.63), 247 (1.17), 252 (0.73), 256 (0.40), 274 (0.55), 277 (0.77), 296 (1.18), 297 (0.59), 304 (1.02), 325 (1.64), 327 (1.82), 340 (1.34), 352 (1.81), 355 (2.23), 360 (2.48), 377 (2.38), 389 (2.34), 391 (2.35), 417 (2.06), 453 (1.42), 472 (1.72), 568 (0.50), 587 (0.60), 598 (0.49), 622 (0.59), 631 (0.67), 645 (0.81), 661 (0.67), 661 (0.73), 694 (−0.21), 726 (−0.12), 731 (−0.04), 763 (0.13), 952 (0.78), 966 (0.70), 970 (0.70), 981 (0.73), 1199 (0.87), 1208 (0.85), 1224 (0.81), 1246 (0.74), 1253 (0.79), 1264 (0.67), 1308 (0.65), 1380 (0.69). Here q is in the reciprocal axes of the conventional cell.", "In DFT the crystal is stable at the wavevectors that were calculated, at the volume that it has at rest. But in the learned potential PET-OMat, which relaxes the structure in place of DFT, the crystal has an imaginary mode of 50i cm⁻¹ at rest or under a slight strain. None of the distortions that DFT tried, frozen in with nothing relaxed, lowers its energy noticeably. If it has a very soft mode after all, DFT's wavevectors miss what that adds. Left out are defects, melting and other changes of phase, and any anharmonicity beyond the modes' shift with strain. The spins keep their order at 0 K, so what its loss does to the volume, which makes Invar and other magnets shrink, is left out too."], "on_the_method": {"caveats": ["In DFT the crystal is stable at the wavevectors that were calculated, at the volume that it has at rest. But in the learned potential PET-OMat, which relaxes the structure in place of DFT, the crystal has an imaginary mode of 50i cm⁻¹ at rest or under a slight strain."]}}, "run_times": {"this_calculation": ["The learned potential PET-OMat, relaxation, and quasi-harmonic phonons in supercells (20-atom unit cell): 1.8 min on 4 vCPUs (AMD EPYC).", "The learned potential PET-OMat, search for soft phonons and shears in small supercells, with nothing relaxed (40-atom unit cell, 4 irreducible q-points): 49 s on 4 vCPUs (AMD EPYC).", "The learned potential PET-MAD, search for soft phonons and shears in small supercells, with nothing relaxed (40-atom unit cell, 4 irreducible q-points): 74 s on 4 vCPUs (AMD EPYC).", "r²SCAN+U single point, 170 runs (spin-polarised): from 13 s (40 atoms, 72 k-points) to 4.4 min (80 atoms, 24 k-points) on 16 vCPUs, summing to 4.5 h.", "Together these used 73 vCPU-hours."]}}